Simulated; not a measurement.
{"formula": "KInS2", "space_group": "I4/mcm", "property": "Bader charges", "method": {"name": "r²SCAN, with Bader's analysis of the density", "program": "our DFT code", "known_error": "In our tests on over 100 crystals, our DFT code's and VASP's mean charges of an element differed by 0.01 e in the median, and by about 0.3 e at most, in perchlorates, where our DFT code's match a calculation with all the electrons."}, "notes": ["A Bader charge is not an oxidation state: in a salt it's usually smaller, and in an alloy it also counts how the atoms share the space.", "Our own script averages the atoms' charges, and gives any maximum of the density on a bond between two like atoms of a non-metal or metalloid to those atoms.", "The remaining notes are on the crystal's structure and ground state.", "The gap in r²SCAN is typically 20 to 30% too narrow, by our tests."], "caution": "The crystal's structure or ground state is in some doubt; see the notes after the results.", "values": {"mean_charges_e": {"K": 0.83, "In": 1.31, "S": -1.07}, "mean_basin_volumes_Å3": {"K": 20.1, "In": 18.3, "S": 32.0}}, "structure": {"cell": {"a": 7.809, "c": 6.718}, "sites": [["K", "4a", 0, 0, 0.25], ["In", "4b", 0, 0.5, 0.25], ["S", "8h", 0.1676, 0.6676, 0]], "relaxed_in": "r²SCAN", "starting_structure": "a calculated one from the Materials Cloud three-dimensional crystals database, as copied in the data set Massive Atomic Diversity"}, "ground_state": {"method": "r²SCAN", "program": "our DFT code", "energy_above_hull_meV_per_atom": 25, "magnetic_order": "none"}, "notes_on_the_results": {"notes": ["The remaining notes are on the crystal's structure and ground state.", "The crystal lies 25 meV per atom above another structure of this formula, a measured one (COD 8104474) in space group C2/c."]}, "run_times": {"this_property": ["Our DFT code, r²SCAN single point with Bader charges (8 atoms, 192 k-points): 7 s on 4 vCPUs (AMD EPYC)."]}}